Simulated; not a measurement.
{"formula": "Sr2Pt4AgZn3", "space_group": "P-4m2", "property": "relaxed structure and formation energy", "method": {"name": "r²SCAN", "program": "our DFT code", "known_error": "On alloys and other crystals with few anions or none in our tests, it missed measured formation enthalpies by 0.05 eV per atom and volumes by 1.5% on average. Its competing phases and elements may have used any of our builds. Put on one zero, their energies agreed within 0.13 meV per atom in nine of ten, but about one magnetic run in fifty ended in another state."}, "notes": ["A learned potential took the relaxation's first steps, and DFT finished it. No distortion of lower symmetry was looked for, except any that an order of spins or orbitals brings, so the crystal may be unstable against one.", "The values with spin–orbit coupling rest on a further run, with no atom moved. All the others leave it out. In our tests on six compounds, our DFT code and VASP differed by 0.01 eV per atom on average in the coupling's effect on the formation energy.", "The hull is built from a list of measured and predicted phases of these elements, in the same method. Most of those were relaxed by a learned potential and then loosely by DFT, which in a few left the potential's cell as it was.", "In our tests the cohesive energies of 22 transition metals missed by 0.4 eV per atom on average, and a compound carries its elements' errors in proportion.", "The states at the Fermi level are averaged over about 0.1 eV.", "A label such as Pt1 counts that element's sites, in the structure's order.", "The formation energy is relative to fcc Sr (ferromagnetic in r²SCAN, unlike the real metal; the moments lower that metal by about 8 meV per Sr atom), fcc Pt, fcc Ag and hcp Zn.", "Our list of phases has no other structure of this formula, so none was compared."], "structure": {"cell": {"a": 4.232, "c": 11.04}, "sites": [["Sr", "2g", 0, 0.5, 0.2443], ["Pt", "1a", 0, 0, 0], ["Pt", "1b", 0.5, 0.5, 0], ["Pt", "2g", 0, 0.5, 0.6495], ["Ag", "1c", 0.5, 0.5, 0.5], ["Zn", "1d", 0, 0, 0.5], ["Zn", "2g", 0, 0.5, 0.8742]], "relaxed_in": "r²SCAN", "before_relaxation": {"source": "a calculated one from the Alexandria database", "space_group": "P-4m2", "cell": {"a": 4.216, "c": 11.412}, "sites": [["Sr", "2g", 0, 0.5, 0.2465], ["Pt", "1a", 0, 0, 0], ["Pt", "1b", 0.5, 0.5, 0], ["Pt", "2g", 0, 0.5, 0.6516], ["Ag", "1c", 0.5, 0.5, 0.5], ["Zn", "1d", 0, 0, 0.5], ["Zn", "2g", 0, 0.5, 0.8711]]}}, "values": {"formation_energy_eV_per_atom": -0.661, "energy_above_hull_meV_per_atom": 74, "cohesive_energy_eV_per_atom": 4.02, "band_gap_eV": 0.0, "states_at_fermi_level_per_eV_per_atom": 0.2, "unenhanced_sommerfeld_coefficient_mJ_per_K2_per_mol_of_atoms": 0.47, "density_g_per_cm3": 10.58, "volume_Å3_per_atom": 19.78, "magnetic_order": "none", "formation_energy_with_spin_orbit_eV_per_atom": -0.624, "band_gap_with_spin_orbit_eV": 0.0, "states_at_fermi_level_with_spin_orbit_per_eV_per_atom": 0.21, "dimensions_of_bonding": 3, "is_polar": false, "nearest_neighbours_Å": {"Pt–Zn": 2.48, "Pt–Ag": 2.68, "Sr–Pt": 3.21}, "neighbours": {"Sr": "8 Pt (4 at 3.21 and 4 at 3.43 Å), 6 Zn (4 at 3.27 and 2 at 3.53 Å) and 2 Ag at 3.53 Å", "Pt1 and Pt2": "4 Zn at 2.53 Å, 4 Pt at 2.99 Å and 4 Sr at 3.43 Å [distorted cuboctahedron]", "Pt3": "3 Zn (1 at 2.48 and 2 at 2.68 Å), 2 Ag at 2.68 Å and 4 Sr at 3.21 Å", "Ag": "4 Pt at 2.68 Å, 4 Zn at 2.99 Å and 4 Sr at 3.53 Å [distorted cuboctahedron]", "Zn1": "4 Pt at 2.68 Å, 4 Ag at 2.99 Å and 4 Sr at 3.53 Å [distorted cuboctahedron]", "Zn2": "5 Pt (1 at 2.48 and 4 at 2.53 Å) and 4 Sr at 3.27 Å"}, "lowest_mixture_of_other_formulas": [{"formula": "SrPt3Zn2", "space_group": "P6/mmm", "share_of_atoms": 0.64, "formation_energy_eV_per_atom": -0.828, "structure_is_from": "Alexandria"}, {"formula": "SrPtZn", "space_group": "P6_3/mmc", "share_of_atoms": 0.2, "formation_energy_eV_per_atom": -0.778, "structure_is_from": "Alexandria"}, {"formula": "SrAg5", "space_group": "P6/mmm", "share_of_atoms": 0.12, "formation_energy_eV_per_atom": -0.181, "structure_is_from": "the Materials Project"}, {"formula": "SrPt2Zn3", "space_group": "P6/mmm", "share_of_atoms": 0.04, "formation_energy_eV_per_atom": -0.689, "structure_is_by_analogy": true}], "energy_above_that_mixture_meV_per_atom": 74}, "notes_on_the_results": {"notes": ["No lower state came from starting with parallel spins."]}, "run_times": {"relaxation_and_ground_state": ["The learned potential PET-MAD, first guess at the structure, which DFT may not use (10 atoms): 13 s on 4 vCPUs (Intel Xeon).", "Our DFT code, r²SCAN single point, 5 runs (10 atoms): from 20 s (196 k-points, light settings) to 45 s (196 k-points, spin-polarised, light settings) on 4 vCPUs (Intel Xeon), summing to 2.6 min.", "Our DFT code, r²SCAN relaxation (10 atoms, 196 k-points, 5 steps): 14 s on 16 vCPUs (Intel Xeon).", "Our DFT code, r²SCAN single point with band energies (10 atoms, 256 k-points, bands at 121 k-points): 26 s on 16 vCPUs (Intel Xeon).", "Our DFT code, r²SCAN single point with density of states (10 atoms, 147 k-points, 1,176-point k-mesh for the density of states): 16 s on 16 vCPUs (Intel Xeon).", "Our DFT code, r²SCAN+SOC single point with density of states (10 atoms, 147 k-points, 1,176-point k-mesh for the density of states): 65 s on 16 vCPUs (Intel Xeon).", "Together these used 43 vCPU-minutes."]}}